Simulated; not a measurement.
{"film": "amorphous In–Ga–Zn oxide (In:Ga:Zn = 1:2:1)", "defect": "one added H", "method": "Plane-wave PAW DFT in VASP 6.6.1, with the potentials In_d, Ga_d_GW, Zn, O and H, at 450 eV, in a periodic amorphous cell of about 72 metal atoms, made self-consistent at the one k-point (¼, ¼, ¼). Each run begins with a rough one in PBEsol, which in a charged cell gives a BRMIX warning, as it starts from neutral atoms. Every run is a single point at a structure that r²SCAN relaxed in our DFT code, in a cell that a learned potential had quenched. A defect's structure is a minimum from a search about one site. It needn't be the lowest there, nor its charge the stable one. The cell has one defect for about 100 O, and a uniform background cancels any charge. Its O are matched to the perfect film's by the least movement, which also names any vacant site, and a distance from the defect is from the nearest of that site and its H. r²SCAN and LAK are meta-GGAs, and HSE06 is a screened hybrid. A quadrupole coupling, as NMR sees it, is C_Q = eQV_zz/h, where V_zz is the largest principal value in size of the electric field gradient at the nucleus, with the atoms at rest and no spin. η is that tensor's asymmetry, from 0 to 1, and near 1 the sign of C_Q means little. Q is 2.85783 for ²H, −25.58 for ¹⁷O, 772 for ¹¹⁵In, 107 for ⁷¹Ga and 122 for ⁶⁷Zn, in mb (Pyykkö, Mol. Phys. 116, 1328, 2018), the last good to 8%. The cores are frozen, so their polarisation is left out. The atoms described are any H, any hydroxyl's O, the nearest metal to any H on metal and, where electrons are trapped, the nearby metal or pair of metals whose spheres gain most s electrons in r²SCAN. Beside an H, those must also match the metals that hold the electrons in our DFT code. If that leaves no O or no metal, the most changed one is added, which is that within 4 Å whose 1s level the defect moves most, up or down. In, Ga and Zn count as bonded to O within 2.65, 2.35 and 2.5 Å, and to H within 2.45, 2.2 and 2.25, and H to O within 1.3.", "film's_making": "The film is modelled by 8 cubic, periodic and stoichiometric cells of 171 atoms, with no surface and no hydrogen of their own. A learned potential cooled each from a melt, at 10 K/ps from 1,900 to 700 K, at no pressure. r²SCAN relaxed the cells to zero pressure, though a cube keeps a shear stress of about 1 GPa, and aged them: it put a vacancy (neutral, and +2) or a proton at each O, or a hydride beside each metal atom, relaxed, undid that and relaxed again, and kept any form that was over 0.04 eV lower with no O–O or metal–metal bond. A wider search can still find lower ones. A sputtered or ALD film isn't made so, and its structure may differ.", "known_errors": "Against PySCF's r²SCAN with all electrons in 11 small molecules, the gradients at In, Ga and Zn were on average 10 to 12% too small with the usual potentials, and 2 to 4% with semicore ones, which free the next s and p shells. With either they were about 4% too small at O, and 3% too large at H. In four cells of amorphous InGaZnO₄, semicore potentials raised In's by 10%, Ga's by 9% and Zn's by 4%. No value here is corrected for that. In five defects' cells with the usual potentials, a cutoff of 600 eV or four k-points moved an element's in r²SCAN by under 1% on average. No larger cell was tried, and no second code has repeated a film.", "lab_check": "Against seven measured couplings of Zn, Ga and O in crystalline oxides and hydroxides, r²SCAN's median miss was 20%, which misses our bar of 15%, LAK's 20% and HSE06's 18%. r²SCAN's were 20 to 26% too small at three Ga, 43% at the one Zn, and up to 17% too large at three O. With semicore potentials, which we tried afterwards, its median miss was 18%. We found none at In or H, or in a film.", "series": "Quadrupole couplings: added H atoms in amorphous In–Ga–Zn oxide (In:Ga:Zn = 1:2:1)", "cell": {"name": "cell 8, site 113", "atoms_with_no_defect": "In18 Ga36 Zn18 O99", "side_Å": 12.93, "film's_density_g/cm³": 5.66}, "charge": "−1", "hydrogen_is": "H on metal", "atoms_within_4_Å_of_the_defect_or_described_below,_by_their_numbers_in_this_cell,_xyz_in_Å": "H 171: 0.00 0.00 0.00; Zn 68: -1.54 0.51 -0.30; Ga 40: 0.98 -0.51 1.44; O 81: 2.21 0.80 0.64; Ga 43: 1.95 1.31 -1.18; O 160: -0.65 -1.39 2.21; O 161: 1.53 -2.18 0.52; O 101: 0.52 2.62 -0.58; O 168: -2.19 -1.31 -1.04; O 152: -2.14 1.00 1.47; O 104: 0.48 1.18 2.70; Ga 31: -0.92 -2.52 -1.68; O 166: 2.58 -0.46 -1.84; In 9: 0.66 2.80 1.45; O 139: 1.07 1.30 -2.89; O 80: 0.45 -1.86 -2.78; O 84: -2.94 1.24 -1.39; Ga 22: 2.76 -2.03 -0.91; In 1: -1.37 0.42 3.34; O 169: 2.16 -0.89 2.86; In 12: 0.02 -3.60 1.15; Ga 38: 1.71 -0.38 -3.54", "about_this_form": ["This form came from a search for H on metal, which usually isn't the lowest at this charge: in r²SCAN a hydroxyl beside a metal–metal bond is often lower.", "The film doesn't go back once this defect is undone, so its changes include a lasting rearrangement."], "nuclei": [{"nucleus": "²H of atom 171", "is": "an H on metal", "neighbours_(and_how_many_O_each_metal_has)": "Zn at 1.65 Å (3 O), Ga at 1.81 Å (5 O); nearest O at 2.43 and 2.70 Å", "C_Q_MHz": {"r²SCAN": 0.066, "LAK": 0.067, "HSE06": 0.069}, "η": {"r²SCAN": 0.21, "LAK": 0.2, "HSE06": 0.22}}, {"nucleus": "¹⁷O of atom 81", "is": "the most changed O within 4 Å", "neighbours_(and_how_many_O_each_metal_has)": "Ga at 1.91 Å (5 O), Ga at 1.97 Å (5 O), Ga at 1.97 Å (6 O)", "from_the_defect_Å": 2.43, "in_the_perfect_film": "Ga at 1.84 Å (4 O), Ga at 1.94 Å (5 O), Zn at 2.21 Å (4 O), In at 2.33 Å (6 O)", "moved_from_there_Å": 1.69, "in_the_perfect_film_in_r²SCAN": {"C_Q_MHz": -3.51, "η": 0.85}, "C_Q_MHz": {"r²SCAN": 4.52, "LAK": 4.3, "HSE06": 4.64}, "η": {"r²SCAN": 0.26, "LAK": 0.26, "HSE06": 0.26}}, {"nucleus": "⁶⁷Zn of atom 68", "is": "the nearest metal to an H on metal", "neighbours": "O at 1.92, 1.93 and 2.06 Å; H at 1.65 Å; nearest metal Zn at 2.92 Å", "from_the_defect_Å": 1.65, "in_the_perfect_film": "O at 1.92, 1.93, 1.93 and 2.21 Å; nearest metal Zn at 3.07 Å", "moved_from_there_Å": 0.08, "in_the_perfect_film_in_r²SCAN": {"C_Q_MHz": 32.5, "η": 0.24}, "C_Q_MHz": {"r²SCAN": 27.9, "LAK": 28.5, "HSE06": 28.8}, "η": {"r²SCAN": 0.6, "LAK": 0.59, "HSE06": 0.64}}], "other_atoms_within_4_Å": {"columns": "the atom (and its neighbours), its distance from the defect in Å, C_Q in MHz in the perfect film in r²SCAN, the same here in r²SCAN, LAK and HSE06, and η here in r²SCAN", "rows": ["Ga 40 (5 O and 1 H, was 4 O) 1.81 16.6 11.2 11.6 11.7 0.96", "Ga 43 (5 O) 2.63 5.5 -17.2 -17.4 -17.9 0.62", "O 160 (In2GaZn, was InGaZn) 2.70 6.09 6.38 6.00 6.65 0.59", "O 161 (In2Ga2) 2.71 -4.02 -3.79 -3.60 -3.95 0.99", "O 101 (InGa2) 2.73 5.05 4.70 4.33 4.96 0.34", "O 168 (GaZn3, was GaZn2) 2.75 4.72 -3.45 -3.32 -3.59 0.68", "O 152 (InGaZn, was In2GaZn) 2.78 -2.05 3.82 3.53 4.00 0.12", "O 104 (In3Ga, was In3) 2.99 3.78 1.85 1.62 2.05 0.78", "Ga 31 (4 O) 3.17 13.1 15.4 15.6 16.2 0.99", "O 166 (Ga3) 3.20 5.87 5.17 4.79 5.35 0.47", "In 9 (4 O, was 6 O) 3.22 -353 198 196 207 0.31", "O 139 (Ga3) 3.35 4.45 4.62 4.27 4.85 0.64", "O 80 (InGa2) 3.37 -4.15 -4.38 -4.23 -4.47 0.46", "O 84 (GaZn2) 3.48 4.75 4.39 4.07 4.59 0.70", "Ga 22 (4 O) 3.55 -15.3 -10.8 -10.8 -11.2 1.00", "In 1 (6 O) 3.63 195 287 286 300 0.58", "O 169 (In2Ga) 3.70 5.16 5.14 4.77 5.42 0.55", "In 12 (6 O, was 5 O) 3.78 -291 -248 245 -259 0.99", "Ga 38 (5 O) 3.95 -19.0 -17.9 -18.1 -18.6 0.74"]}, "run_times": ["r²SCAN ground state, with core levels and field gradients, in VASP, 2 runs (171 to 172 atoms): 720 to 765 s each on 16 vCPUs (Intel Xeon).", "LAK ground state, with core levels and field gradients, in VASP (172 atoms): 1,393 s on 16 vCPUs (AMD EPYC).", "HSE06 ground state, with core levels and field gradients, in VASP (172 atoms): 3,257 s on 16 vCPUs (Intel Xeon)."]}